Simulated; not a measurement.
{"formula": "C24H28Nd2O26", "space_group": "P-1", "property": "band gap", "method": {"name": "HSE06, without phonons or spin–orbit coupling", "program": "our DFT code", "known_error": "In our tests on six semiconductors with 4f electrons in the core, HSE06's gap was narrower than the measured one, mostly an edge of absorption, by 0.35 eV on average and by up to 0.6."}, "notes": ["Real 4f levels can lie within the gap, and absorb light below it.", "Coordinates of k are in the reciprocal axes of the conventional cell.", "The remaining notes are on the crystal's structure and ground state.", "Nd is calculated as trivalent, with its 4f electrons held in the core, so their moment and levels are left out. Its PAW file is pslibrary's, regenerated with an added f projector that was set by agreement with VASP."], "values": {"band_gap_eV": 2.89, "gap_type": "indirect, but nearly direct", "valence_top_at": "zone-boundary point k = (0.5, 0, 0)", "conduction_bottom_at": "zone-boundary point k = (0, 0.5, 0)", "least_direct_gap_eV": 2.91, "least_direct_gap_at": "zone-boundary point k = (0.5, 0, 0)"}, "structure": {"cell": {"a": 7.926, "b": 9.677, "c": 10.846, "alpha": 74.76, "beta": 74.22, "gamma": 75.6}, "sites": [["Nd", "2i", 0.0429, 0.297, 0.1421], ["H", "2i", 0.0225, 1.017, 0.7427], ["H", "2i", -0.0129, 0.4605, 0.7204], ["H", "2i", 0.0869, 0.1452, 0.5188], ["H", "2i", 0.1449, 0.9734, 0.1398], ["H", "2i", 0.1843, 0.7705, 0.5399], ["H", "2i", 0.2398, 0.79, 0.9691], ["H", "2i", 0.2296, 0.5566, 0.0878], ["H", "2i", 0.2607, 0.4547, 0.4095], ["H", "2i", 0.3186, 0.6639, 0.89], ["H", "2i", 0.3099, 0.0248, 0.9521], ["H", "2i", 0.3326, 0.4379, 0.1905], ["H", "2i", 0.3695, 0.9649, 0.7381], ["H", "2i", 0.4627, 0.8923, 0.9344], ["H", "2i", 0.447, 0.7866, 0.2201], ["C", "2i", 0.2154, 0.3299, 0.8592], ["C", "2i", 0.2272, 0.4047, 0.6164], ["C", "2i", 0.2785, 0.1394, 0.3157], ["C", "2i", 0.3107, 0.3346, 0.7215], ["C", "2i", 0.3171, 0.0481, 0.5464], ["C", "2i", 0.327, 0.4033, 0.4897], ["C", "2i", 0.3914, 0.6594, 0.6716], ["C", "2i", 0.3915, 0.0675, 0.4107], ["C", "2i", 0.4077, 0.7264, 0.4289], ["C", "2i", 0.4265, 0.9806, 0.6337], ["C", "2i", 0.4922, 0.6601, 0.5351], ["C", "2i", 0.4904, 0.2679, 0.698], ["O", "2i", 0.0333, 0.0357, 0.171], ["O", "2i", 0.0537, 0.4707, 0.63], ["O", "2i", 0.1112, 0.4431, 0.8948], ["O", "2i", 0.1149, 0.1942, 0.3592], ["O", "2i", 0.1414, 0.0936, 0.595], ["O", "2i", 0.2145, 0.6986, 0.9592], ["O", "2i", 0.223, 0.7093, 0.6885], ["O", "2i", 0.2389, 0.2135, 0.9441], ["O", "2i", 0.2216, 0.4673, 0.1575], ["O", "2i", 0.2332, 0.7873, 0.444], ["O", "2i", 0.3379, 0.1501, 0.1936], ["O", "2i", 0.3412, 0.9194, 0.9845], ["O", "2i", 0.4676, 0.6136, 0.7665]], "relaxed_in": "r²SCAN+rVV10", "starting_structure": "a measured one from the Crystallography Open Database"}, "ground_state": {"method": "r²SCAN+rVV10", "program": "our DFT code", "energy_above_hull_meV_per_atom": 114, "band_gap_eV": 2.14, "magnetic_order_without_4f_moments": "none"}, "run_times": {"this_property": ["Our DFT code, HSE06 single point with band energies (80 atoms, 12 k-points, bands at 6 k-points): 10 min on 32 vCPUs (AMD EPYC)."]}}